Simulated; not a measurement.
{"formula": "CsCr(NH3)6(ClO4)2Cl2", "space_group": "R-3", "property": "magnetocrystalline anisotropy and orbital moments", "method": {"name": "r²SCAN with spin–orbit coupling, in the projected form, by second variation", "program": "dft", "known_error": "On insulators with first-row d³ or high-spin d⁵ ions in our tests, it missed the measured anisotropy by up to 0.35 meV per magnetic atom. On eight of those in the DFT code, second variation missed by up to 0.13 meV, which was half of that crystal's measured value, and gave the wrong sign for one with a tiny anisotropy. r²SCAN has no unique form for spins that can tilt. On 60 random magnets with small cells, in the DFT code but with older PAW data and coarser k-meshes, the spin–orbit part in its multicollinear form, which we trust less, differed from the projected form's by a median of 21%, and had the other sign for 6. In the projected form, second variation came within 10% of self-consistent runs for 56 of the 58 of those that had both."}, "notes": ["These values belong to the calculated collinear order, which may well not be the real one, and another order would have others.", "The anisotropy is for 0 K, and includes the dipolar energy. We haven't tested the orbital moments against measurements.", "The remaining notes are on the crystal's structure and ground state.", "In our tests on oxides, the gap in r²SCAN with a U missed measured ones by 0.5 eV on average, and was about as often too wide as too narrow.", "r²SCAN+U+rVV10 can choose the wrong magnetic order, or give one to a crystal that really has none."], "caution": "Some of these results are doubtful; see the notes after them.", "structure": {"cell": {"a": 7.237, "c": 27.103}, "sites": [["Cs", "3a", 0, 0, 0], ["Cr", "3b", 0, 0, 0.5], ["O", "6c", 0, 0, 0.3648], ["O", "18f", 0.0693, 0.2134, 0.7067], ["N", "18f", 0.0661, 0.5765, 0.1227], ["H", "18f", 0.0369, 0.3257, 0.551], ["H", "18f", 0.0707, 0.5325, 0.8597], ["H", "18f", 0.0687, 0.5134, 0.0893], ["Cl", "6c", 0, 0, 0.1297], ["Cl", "6c", 0, 0, 0.3112]], "relaxed_in": "r²SCAN+U+rVV10 (U = 1 eV on Cr)", "starting_structure": "a measured one from the Crystallography Open Database"}, "values": {"anisotropy_constant_MJ_per_m3": -0.0022, "anisotropy_energy_meV_per_magnetic_atom": -0.0056, "easy_plane_at_right_angles_to": "c", "direction_is_clear_of_the_known_error": false, "spin_magnetisation_T": 0.09, "orbital_moments_μB": {"spins along c": {"Cr": -0.02}, "spins along a": {"Cr": -0.02}}}, "ground_state": {"method": "r²SCAN+U+rVV10", "program": "dft", "energy_above_hull_meV_per_atom": 406, "magnetic_order": "ferromagnetic", "kind_of_order_is_decided_in_this_method": false}, "notes_on_the_results": {"notes": ["Spin–orbit coupling is added to the collinear state by second variation. In r²SCAN the spin moments within atomic spheres are Cr 2.53 μB. This calculation leaves out the U, so its moments and gap differ from the ground state's. Without spin–orbit coupling, and on a rough k-mesh, the gap is about 4.5 eV.", "The spins come out lying in the plane at right angles to c. Along c they cost 0.0056 meV per magnetic atom more, so K = −0.0022 MJ/m³. K is less than semilocal functionals usually miss by in an insulator, so which direction is easier isn't settled.", "In meV per magnetic atom, the energy along a less that along c is made of −0.0020 from spin–orbit coupling in second variation and −0.0036 from the dipolar fields between the atoms (without a sample's shape). Half the change in each element's spin–orbit energy is Cs −0.0001, Cr −0.0012, O +0.0000, N −0.0001, H +0.0000, Cl −0.0006. That splits what two elements cause together equally between them, and would add up to the first part if second order were exact.", "Orbital moments are means over a site's atoms, projected on orthogonalised (Löwdin) atomic orbitals, in second variation, and positive where parallel to the atom's spin.", "The anisotropy field 2|K|/M would be 0.065 T, but no field, magnetic hardness or energy product is given as a value, since K's sign isn't settled.", "The dipolar part is summed over the spin density of the run without spin–orbit coupling. It leaves out each atom's field on itself, taking an atom to be all the points that lie nearest to it. With touching spheres as the atoms, it would be −0.0031 meV per magnetic atom, in place of −0.0036.", "In its projected form, r²SCAN sees the spin density only along the direction that is being tested, so a tilt of the spins away from that direction has no exchange field.", "The finest k-mesh has 200 points, with a smearing of 0.05 eV. The directions are compared by their free energies at that smearing. The PAW data and the cutoff, of 594 eV, are the defaults of the DFT code.", "The remaining notes are on the crystal's structure and ground state.", "The magnetic order is undecided, since the lowest states are too close to rank with confidence. The spins lie 7.2 Å or more apart and hardly couple, so they would be paramagnetic at all but the lowest temperatures."]}, "run_times": {"this_property": ["r²SCAN single point (38 atoms, 25 k-points, spin-polarised): 28 s on 4 vCPUs (Intel Xeon).", "NumPy and SciPy, dipolar sum over the spin density: 60 s on 4 vCPUs (Intel Xeon).", "r²SCAN single point with force-theorem magnetic anisotropy, continued from the converged state, 2 runs (38 atoms, 25 k-points, spin-polarised): 91 s and 3.9 min (200-point k-mesh for the non-self-consistent bands) on 4 vCPUs (Intel Xeon).", "Together these used 28 vCPU-minutes."]}}